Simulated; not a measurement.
{"formula": "FrAs4O6I", "space_group": "P6/mmm", "property": "refractive index and optical absorption", "method": {"name": "r²SCAN+rVV10 by independent particles, moved to HSE06's gap, without excitons, local fields, phonons or spin–orbit coupling", "program": "dft", "known_error": "In our tests on 54 crystals with direct gaps over 1.2 eV, it missed the refractive index measured below the gap by 3% on average, while Abbe numbers were about a quarter too high, and absorption near the edge was often only half the measured."}, "notes": ["Local fields would lower the index and the absorption most for light polarised perpendicular to its layers. In our tests on four layered semiconductors, that index less the one within the layers was 0.2 to 0.6 too high, so a large birefringence may be half the real one, and a small one many times too small or of the wrong sign. If p, d or f levels of I form a band edge, spin–orbit coupling mixes them, which can brighten a weak or forbidden transition, though not one that parity forbids.", "The onsets share the error of HSE06's gap. In our tests on 150 semiconductors to which it gave 1 to 4 eV, HSE06 missed the measured gap by 0.3 eV on average, and was up to about 1 eV too narrow in ionic ones.", "The remaining notes are on the crystal's structure and ground state.", "Nearly all the compounds of Fr from which the hull is built are copies of like elements' compounds, so a missing competing phase is likelier than usual.", "The gap in r²SCAN+rVV10 is typically 20 to 30% too narrow, by our tests."], "caution": "Some of these results are doubtful; see the notes after them.", "structure": {"cell": {"a": 5.302, "c": 9.848}, "sites": [["Fr", "1a", 0, 0, 0], ["As", "4h", "1/3", "2/3", 0.3027], ["O", "6i", 0.5, 0, 0.2043], ["I", "1b", 0, 0, 0.5]], "relaxed_in": "r²SCAN+rVV10", "starting_structure": "a guess, made by putting other elements into another crystal's structure, with its cell estimated from like compounds, by learned potentials and a fit to DFT's volumes"}, "values": {"refractive_index_at_long_wavelengths": 2.03, "electronic_permittivity": 4.12, "refractive_index_at_589_nm": 2.1, "refractive_index_at_589_nm_by_polarisation": {"across c": 2.15, "along c": 1.99}, "birefringence_at_long_wavelengths": 0.145, "birefringence_at_589_nm": 0.168, "abbe_number": 21, "onset_of_direct_absorption_at_1_per_μm_eV": 4.27, "onset_above_band_gap_eV": 0.7, "onset_of_direct_absorption_at_10_per_μm_eV": 4.37, "direct_absorption_at_589_nm_per_μm": 0, "efficiency_of_an_ideal_solar_cell_0.5_μm_thick_by_direct_absorption_percent": 0.0}, "ground_state": {"method": "r²SCAN+rVV10", "program": "dft", "energy_above_hull_meV_per_atom": 0, "magnetic_order": "none"}, "notes_on_the_results": {"notes": ["Every transition is moved up by 0.65 eV, which makes the least direct gap 4.17 eV, as in HSE06. The band gap in HSE06 is 3.57 eV, and without phonons nothing is absorbed between the two.", "The transition across r²SCAN+rVV10's least direct gap, at Γ, is weak: its Kane energy 2|p|²/m is 0.81 eV, as a mean over polarisations (0.00 across c and 2.4 along c). The first transition at that point whose mean Kane energy is 1 eV or more lies 1.01 eV higher.", "The polarisations' onsets lie close together: their spread, from where one reaches 1 per μm to where all do, is 0.06 eV.", "Up to 11 eV, the mean ε₂, smoothed by 0.1 eV, has peaks of 3.0 at 4.6 eV, 7.8 at 5.5 eV, 6.0 at 7.0 eV and 3.0 at 9.5 eV.", "Spin–orbit coupling, which is left out, narrows the least direct gap by 0.08 eV, and may move the onsets by as much."]}, "run_times": {"this_property": ["HSE06 single point with band energies (12 atoms, 75 k-points, bands at 3 k-points): 28 s on 32 vCPUs (Intel Xeon).", "r²SCAN+rVV10 single point with independent-particle optics, 2 runs (12 atoms, 81 k-points): 31 s (1 k-point for the optics, 25 empty bands) and 6.0 min (47 empty bands, k·p interpolation between the k-points) on 4 vCPUs (Intel Xeon).", "Together these used 41 vCPU-minutes."]}}